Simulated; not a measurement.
{"formula": "Cs2Ac2ZrSe6", "space_group": "C2/m", "property": "point defect", "of": {"defect": "Al on Zr's site"}, "method": {"name": "r²SCAN+rVV10 supercell at one k-point, searched from several starting structures in PBEsol, corrected for its size, and set against HSE06's band edges", "program": "VASP 6.6.1, with our DFT code for the band edges and the permittivity, and pydefect 0.10.1 for the correction", "known_error": "Twenty-four acceptors' levels were 0.26 eV from measured ones on average, and mostly too deep, and localised holes were up to 0.8 eV too deep; formation energies were 0.5 eV off for Schottky and Frenkel pairs, nearly all in halides, and a like calculation of neutral oxygen vacancies was 0.8 eV off."}, "notes": ["Charges from +3 to −1 were calculated, in a supercell of 55 atoms whose images lie 12.9 Å apart. There, at one mean-value k-point, away from Γ, VASP relaxed 22 defect structures with PBEsol, and then, with r²SCAN+rVV10, the best at each charge that the defect held. A relaxation stops, often at its first step in the second functional, once it is predicted to gain under 4 meV more in the first or 8 meV in the second, and that gain is counted. One that runs out of steps may have up to 50 meV left. The size correction (after Kumagai and Oba) uses a static permittivity of 6.8 to 16.9 by axis.", "The remaining notes are on the crystal's structure and ground state.", "The gap in r²SCAN+rVV10 is typically 20 to 30% too narrow, by our tests.", "With spin–orbit coupling a gap in r²SCAN+rVV10 is usually too narrow, so it needn't be nearer the real one than the gap without."], "caution": "Some of these results are doubtful; see the notes after them.", "values": {"host_band_gap_eV": 2.68, "stable_charges": [3, 2, 1, 0, -1], "transition_levels": [{"charges": "+3/+2", "above_valence_band_eV": 0.28, "below_conduction_band_eV": 2.4}, {"charges": "+2/+1", "above_valence_band_eV": 0.49, "below_conduction_band_eV": 2.2}, {"charges": "+1/0", "above_valence_band_eV": null, "below_conduction_band_eV": null}, {"charges": "0/-1", "above_valence_band_eV": 1.11, "below_conduction_band_eV": 1.57, "kind": "hole localised at the defect"}], "formation_energy_with_fermi_level_at_valence_band_top_eV": {"+3": 0.62, "+2": 0.9, "+1": 1.39, "0": 1.96, "-1": 3.07}, "formation_energy_with_fermi_level_in_mid_gap_eV": 1.72, "growth_for_these_energies": {"favours_the_defect": "most", "chemical_potentials_from_elements_at_0_K_eV": {"Al": -2.43, "Zr": -4.08}, "in_equilibrium_with": ["the phases into which the crystal would decompose, in its place", "solid Ac₂ZrSe₅ (structure by analogy)", "solid Cs₂ZrSe₃ from the Materials Project", "solid AcSe₂ (structure by analogy)", "solid CsAlSe₂ from OQMD"]}, "unpaired_electrons": {"+3": 0, "+2": 1, "+1": 0, "0": 1, "-1": 0}, "capture_of_a_carrier": {"charge_before": 0, "captures": "electron", "zero_phonon_line_eV": 1.57, "relaxation_energy_eV": 0.83, "mean_phonon_energy_meV": 16, "huang_rhys_factor": 51.9, "classical_barrier_to_nonradiative_capture_eV": 0.17, "emission_peak_if_radiative_eV": 0.75, "emission_width_at_300_K_eV": 0.49}}, "structure": {"cell": {"a": 7.598, "b": 12.943, "c": 8.81, "beta": 107.26}, "sites": [["Cs", "4g", 0, 0.174, 0], ["Ac", "4h", 0, 0.334, 0.5], ["Zr", "2c", 0, 0, 0.5], ["Se", "4i", 0.2288, 0, 0.3124], ["Se", "8j", 0.2149, 0.149, 0.6884]], "relaxed_in": "r²SCAN+rVV10", "starting_structure": "a calculated one from the Alexandria database"}, "ground_state": {"method": "r²SCAN+rVV10", "program": "our DFT code", "energy_above_hull_meV_per_atom": 68, "magnetic_order": "none"}, "notes_on_the_results": {"notes": ["Aligned by the mean electrostatic potential, HSE06's valence-band top lies 0.27 eV below r²SCAN+rVV10's, and its conduction-band bottom 0.23 eV above r²SCAN+rVV10's, whose gap is 2.18 eV with the supercell's settings. These values leave out spin–orbit coupling, which narrows the ground state's gap by 0.14 eV. Unless it is said below, a deep level stays put while those edges move, so its depth changes by that edge's shift.", "The level (+1/0) isn't settled, since if the localised hole comes out too deep, it comes out too near the valence band. The crossing (+1/−1) doesn't depend on that, and lies 0.84 eV above the valence-band top. At the level (0/−1) the hole is localised on a single Se (one with 2 Ac and 2 Cs neighbours). Its energy is taken from the orbital that it empties, in the distorted cell with that orbital filled, since r²SCAN would spread it out, and moves with the valence-band top from r²SCAN to HSE06.", "At a charge of −1, it has 4 Se at 2.46 Å, where Zr had 6 Se at 2.74 Å (of which 2 Se are now 3.67 to 3.71 Å away), and lies 0.7 Å off the site. At a charge of +1, it has 4 Se at 2.40 to 2.44 Å, where Zr had 6 Se at 2.74 Å (of which 2 Se are now 3.75 to 4.05 Å away), and lies 0.8 Å off the site, and one Se atom has moved 3.0 Å off its site, and two Se have formed a bond of 2.66 Å. At a charge of +2, with one unpaired electron and 85% of the atoms' spin on three Se, it has 4 Se at 2.37 to 2.46 Å, where Zr had 6 Se at 2.74 Å (of which 2 Se are now 3.75 to 3.93 Å away), and lies 0.9 Å off the site, and one Se atom has moved 2.6 Å off its site, and two Se have formed a bond of 2.56 Å. At a charge of +3, it has 4 Se at 2.34 to 2.48 Å, where Zr had 6 Se at 2.74 Å (of which 2 Se are now 3.71 to 3.82 Å away), and lies 1.1 Å off the site, and one Se atom has moved 2.3 Å towards the defect's site, and two Se have formed a bond of 2.38 Å. At a charge of 0 the defect has the localised hole. 61% of its orbital is on one Se, with 24% on another Se nearby. The first Se's 2 bonds to Ac, of 2.96 to 3.00 Å, lengthen by between 0.11 and 0.15 Å, and its 2 bonds to Cs, of 3.44 to 3.49 Å, lengthen by between 0.07 and 0.11 Å. Farther out, one Se at 3.95 Å moves most, by 0.50 Å inwards.", "These energies put the crystal 68 meV per atom above its competing phases of other formulas, so it is taken as level with them, which narrows the chemical potentials' range or fixes them.", "At a charge of 0 the defect can capture an electron from the conduction-band bottom, which frees 1.57 eV. The atoms then move, by 8.5 amu^½ Å in mass-weighted distance, and give 0.83 eV to phonons, so the emission peaks at 0.75 eV. Of that relaxation, 0.19 eV is the correction for the cell's size, mostly for the ions' polarisation beyond it. The motion and its forces are only those within the cell. By the forces that set off that motion, the phonons' mean energy is 16 meV, and so the Huang–Rhys factor is 52. That makes the band 0.27 eV wide at half its height in the cold, and 0.49 eV at 300 K. The two states' parabolas cross 0.17 eV up, which is the classical barrier to capture without light. Any error in HSE06's gap passes into these energies. Stiff modes rule the phonons' mean energy, so the Huang–Rhys factor is a lower bound. In our tests in GaN, this method's emission peaks were 0.15 to 0.9 eV too low.", "That near the valence-band top, and at so high a charge, (+3/+2) may not lie in the gap at all, given the error of the correction for the cell's size.", "By this method a hole also traps itself in the perfect crystal, by 0.20 eV, so no more than the rest of its depth binds it to the defect.", "These numbers aren't settled, and are only for information. Counted from the valence-band top, the runs put the level (+1/0) at 0.57 eV.", "No growth is in equilibrium with so unstable a crystal. Its own atoms' chemical potentials are on average 0.07 eV higher than those that are used, and one element's may be many times that, which would shift the formation energies, but not the levels.", "By this method, the last hole at a charge of +3 is bound hardly more deeply, if at all, than one that traps itself in the perfect crystal, which gains 0.20 eV with its self-interaction avoided. So it may belong or pass to the host, and that charge may not be stable. The charges +2, +1 and 0 are stable by 0.27 eV at most, which is within this method's error, so they may not all be stable. This Al has no valence electron left to give once the defect's charge is −1, so at +1 and +3 the further holes are on the host's atoms. Only the nearest neighbours are listed, so longer bonds may be left out. HSE06 often makes so wide a gap too narrow, by a few tenths of an eV or, in the widest, by over 2 eV, so levels may lie further from one edge or both than is given, and one just inside the true gap may be missed. The edges' error also passes into the formation energies of charged states, and of those with a shallow or localised carrier."]}, "run_times": {"this_property": ["Our DFT code, r²SCAN single point, 2 runs (11 atoms): 26 s (3×3×3 k-mesh) and 26 s (100 k-points) on 4 vCPUs.", "Our DFT code, r²SCAN single point with band energies (11 atoms, 3×3×3 k-mesh, bands at 77 k-points): 9 s on 16 vCPUs (AMD EPYC).", "Our DFT code, r²SCAN single point with band energies, 2 runs (11 atoms): 16 s (3×3×3 k-mesh, bands at 10 k-points) and 47 s (48 k-points, bands at 4 k-points) on 4 vCPUs.", "Our DFT code, HSE06 single point with band energies (11 atoms, 3×3×3 k-mesh, bands at 3 k-points): 99 s on 32 vCPUs (AMD EPYC).", "Our DFT code, r²SCAN DFPT Γ-point phonons, permittivity and Born charges with their ground state (11 atoms, 45 k-points, 144-point k-mesh for the field's response in a reduced basis): 19 min on 16 vCPUs (Intel Xeon).", "pydefect, finite-size charge corrections, 29 runs: 2 to 4 s each on 4 vCPUs, summing to 72 s.", "Its runs, timed or not, include those on the perfect crystal, and any on an element, but not those behind its hull of competing phases."]}}